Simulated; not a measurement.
{"formula": "Ga2ZrBr4Cl2", "space_group": "C2/m", "property": "orbital make-up of the electronic states", "method": {"name": "r²SCAN+rVV10, with Löwdin's projections of the states", "program": "our DFT code", "known_error": "In our tests on 61 crystals, our DFT code and VASP agreed within 0.05 eV on a centre and 1 point on a share nine times in ten, but another choice of orbitals often changes a share by 10 to 60% of itself, and typically moves a centre by 0.1 eV, or by 0.3 for an early metal's d and 0.7 for a metal's p."}, "notes": ["Our DFT code projects the states on free atoms' orbitals, made orthogonal by Löwdin's method, and our own script averages over energy, so counts and shares are approximate.", "A shell's centre is the mean energy of the middle 80% of its filled states, over all its element's atoms, and its marks are the means around their 10% and 90% points. Its count includes its share of the bonds, so a formally empty shell has one too.", "Energies are from the valence-band top, and states are counted down to −17 eV. A shell may have gaps between its marks, so its centre is a mean and needn't be a level. Weight in a distant band can pull a mark far out, and the centre too.", "The shares of the highest filled and the lowest empty state are means over any states that are degenerate with them. Those within 0.3 eV can differ, since a flatter band nearby can outweigh that state.", "The rest of the states lies in shells that aren't named, such as most elements' outer s, or in no orbital, as between the atoms. Most metals' empty p shells aren't projected on, so their neighbours' counts and shares take in part of that weight.", "These states are calculated without spin–orbit coupling, which would split Br 4p.", "The remaining notes are on the crystal's structure and ground state.", "The gap of a halide in r²SCAN+rVV10 is typically 25 to 35% too narrow, by our tests."], "caution": "The crystal's structure or ground state is in some doubt; see the notes after the results.", "values": {"filled_shells": {"Ga 4s": {"electrons_per_atom": 1.9, "centre_eV": -2.65, "lower_mark_eV": -4.7, "upper_mark_eV": -0.2}, "Ga 4p": {"electrons_per_atom": 0.8, "centre_eV": null, "lower_mark_eV": null, "upper_mark_eV": -0.7}, "Zr 4d": {"electrons_per_atom": 2.5, "centre_eV": null, "lower_mark_eV": null, "upper_mark_eV": -1.5}, "Br 4p": {"electrons_per_atom": 5.3, "centre_eV": -1.98, "lower_mark_eV": -3.7, "upper_mark_eV": -0.7}, "Cl 3p": {"electrons_per_atom": 5.4, "centre_eV": -2.39, "lower_mark_eV": -4.0, "upper_mark_eV": -1.1}}, "shares_within_0.3_eV_of_the_valence_band_top_percent": {"Br 4p": 49, "Ga 4s": 36, "Cl 3p": 7, "Ga 4p": 6, "Zr 4d": 1, "the rest": 1}, "shares_within_0.3_eV_of_the_conduction_band_bottom_percent": {"Zr 4d": 78, "Br 4p": 11, "Ga 4p": 8, "Cl 3p": 1, "the rest": 2}, "shares_of_the_highest_filled_state_percent": {"Br 4p": 46, "Ga 4s": 37, "Cl 3p": 12, "Ga 4p": 5, "the rest": 1}, "shares_of_the_lowest_empty_state_percent": {"Zr 4d": 79, "Ga 4p": 12, "Br 4p": 6, "Cl 3p": 1, "the rest": 3}}, "structure": {"cell": {"a": 12.081, "b": 7.354, "c": 6.222, "beta": 101.63}, "sites": [["Ga", "4i", 0.2848, 0, 0.7699], ["Zr", "2a", 0, 0, 0], ["Br", "8j", 0.101, 0.2498, 0.8033], ["Cl", "4i", 0.1616, 0, 0.3082]], "relaxed_in": "r²SCAN+rVV10", "starting_structure": "a calculated one from the Alexandria database"}, "ground_state": {"method": "r²SCAN+rVV10", "program": "our DFT code", "energy_above_hull_meV_per_atom": 65, "magnetic_order": "none"}, "notes_on_the_results": {"notes": ["Part of Ga 4p lies far down, among the s bands, which pull its lower mark down to −14.4 eV, and can pull its centre too, which comes out at −4.28 eV, so neither is given as a value.", "Part of Zr 4d lies far down, among the s bands, which pull its lower mark down to −11.1 eV, and can pull its centre too, which comes out at −3.43 eV, so neither is given as a value.", "The remaining notes are on the crystal's structure and ground state.", "The crystal's relaxation moved far from the starting structure."]}, "run_times": {"this_property": ["Our DFT code, r²SCAN+rVV10 single point with density of states (9 atoms, 4×4×4 k-mesh, 9×9×9 k-mesh for the density of states): 24 s on 16 vCPUs (Intel Xeon)."]}}